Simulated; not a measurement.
{"formula": "CuZrTiO5", "space_group": "P2_12_12_1", "property": "infrared spectrum", "method": {"name": "r²SCAN, from the harmonic vibrations at Γ and the Born charges, with those charges from Berry phases, and with the electronic permittivity in HSE06", "program": "dft", "known_error": "In our tests of r²SCAN on 200 measured infrared and Raman lines of 41 crystals, half of the frequencies were within 1.6% and nine in ten within 7%, soft ones worst, but no intensity was compared with a measurement; none of those tests was on a magnet."}, "notes": ["In our tests HSE06's electronic permittivity was 5% below the measured one in MnO, and 7 to 25% below PBEsol+U's in four oxides.", "By symmetry, the optical modes are 24A, seen in Raman spectra alone; and 23B1 + 23B2 + 23B3, seen in both Raman and infrared spectra.", "Only a few kinds of bond are examined in naming a mode's motion, so it may also stretch others.", "The lines are at their harmonic, transverse frequencies. Stability away from Γ wasn't calculated. Intensities are areas, averaged over directions and for a mole of the formula as it's written. A relative one has the largest as 100, and is null where symmetry forbids the line. Brackets give the direction of the field that is absorbed. Only the main shares of the kinetic energy are given.", "The remaining notes are on the crystal's structure and ground state.", "r²SCAN can choose the wrong magnetic order, or give one to a crystal that really has none."], "caution": "Some of these results are doubtful; see the notes after them.", "structure": {"cell": {"a": 3.591, "b": 6.725, "c": 14.679}, "sites": [["Cu", "4a", 0.0011, 0.0911, 0.2544], ["Zr", "4a", 0.0859, 0.1691, 0.9037], ["Ti", "4a", 0.1048, 0.6509, 0.9249], ["O", "4a", 0.0803, 0.3363, 0.1899], ["O", "4a", 0.0904, 0.3835, 0.016], ["O", "4a", 0.1047, 0.8488, 0.0376], ["O", "4a", 0.1152, 0.447, 0.8401], ["O", "4a", 0.1188, 0.8714, 0.851]], "relaxed_in": "r²SCAN", "starting_structure": "a measured one from the Crystallography Open Database"}, "values": {"infrared_active_lines": 69, "strongest_line_cm-1": 575, "its_intensity_km_per_mol": 1437, "total_intensity_km_per_mol": 10173, "highest_polar_longitudinal_frequency_cm-1": 830, "lines": [{"frequency_cm-1": 50, "symmetry": "A", "relative_intensity": null, "raman_active": true, "kinetic_energy": "Zr 37%, Cu 28%, O 21%"}, {"frequency_cm-1": 69, "symmetry": "A", "relative_intensity": null, "raman_active": true, "kinetic_energy": "Zr 57%, O 23%, Ti 19%"}, {"frequency_cm-1": 83, "symmetry": "B1 (∥ c)", "relative_intensity": 0, "raman_active": true, "kinetic_energy": "Zr 42%, O 34%, Ti 23%"}, {"frequency_cm-1": 92, "symmetry": "B1 (∥ c)", "relative_intensity": 0, "raman_active": true, "kinetic_energy": "Cu 65%, O 18%, Zr 16%"}, {"frequency_cm-1": 109, "symmetry": "B3 (∥ a)", "relative_intensity": 3, "raman_active": true, "kinetic_energy": "Cu 51%, Zr 36%"}, {"frequency_cm-1": 110, "symmetry": "B3 (∥ a)", "relative_intensity": 0, "raman_active": true, "kinetic_energy": "Zr 46%, Ti 26%, Cu 16%"}, {"frequency_cm-1": 117, "symmetry": "B2 (∥ b)", "relative_intensity": 0, "raman_active": true, "kinetic_energy": "Zr 73%, O 18%"}, {"frequency_cm-1": 119, "symmetry": "A", "relative_intensity": null, "raman_active": true, "kinetic_energy": "Cu 88%"}, {"frequency_cm-1": 120, "symmetry": "B2 (∥ b)", "relative_intensity": 0, "raman_active": true, "kinetic_energy": "Cu 92%"}, {"frequency_cm-1": 128, "symmetry": "B1 (∥ c)", "relative_intensity": 0, "raman_active": true, "kinetic_energy": "Zr 72%, Cu 22%"}, {"frequency_cm-1": 133, "symmetry": "B3 (∥ a)", "relative_intensity": 6, "raman_active": true, "kinetic_energy": "Zr 38%, Ti 32%, Cu 16%"}, {"frequency_cm-1": 134, "symmetry": "A", "relative_intensity": null, "raman_active": true, "kinetic_energy": "Ti 45%, Zr 35%, O 17%"}, {"frequency_cm-1": 137, "symmetry": "B2 (∥ b)", "relative_intensity": 0, "raman_active": true, "kinetic_energy": "Zr 39%, Ti 31%, O 29%"}, {"frequency_cm-1": 139, "symmetry": "B1 (∥ c)", "relative_intensity": 1, "raman_active": true, "kinetic_energy": "Zr 39%, Ti 27%, O 26%"}, {"frequency_cm-1": 150, "symmetry": "B2 (∥ b)", "relative_intensity": 0, "raman_active": true, "kinetic_energy": "Zr 50%, O 32%"}, {"frequency_cm-1": 166, "symmetry": "A", "relative_intensity": null, "raman_active": true, "kinetic_energy": "Cu 69%, O 15%"}, {"frequency_cm-1": 166, "symmetry": "B2 (∥ b)", "relative_intensity": 0, "raman_active": true, "kinetic_energy": "Cu 69%, O 21%"}, {"frequency_cm-1": 169, "symmetry": "B1 (∥ c)", "relative_intensity": 3, "raman_active": true, "kinetic_energy": "Cu 40%, O 33%, Ti 19%"}, {"frequency_cm-1": 178, "symmetry": "B3 (∥ a)", "relative_intensity": 2, "raman_active": true, "kinetic_energy": "Cu 47%, Ti 28%, O 21%"}, {"frequency_cm-1": 185, "symmetry": "A", "relative_intensity": null, "raman_active": true, "kinetic_energy": "Cu 36%, Ti 33%, O 17%"}, {"frequency_cm-1": 188, "symmetry": "B2 (∥ b)", "relative_intensity": 8, "raman_active": true, "kinetic_energy": "O 38%, Zr 29%, Ti 17%"}, {"frequency_cm-1": 191, "symmetry": "B3 (∥ a)", "relative_intensity": 0, "raman_active": true, "kinetic_energy": "Zr 52%, Cu 28%"}, {"frequency_cm-1": 193, "symmetry": "B1 (∥ c)", "relative_intensity": 1, "raman_active": true, "kinetic_energy": "O 70%, Zr 23%"}, {"frequency_cm-1": 206, "symmetry": "B2 (∥ b)", "relative_intensity": 0, "raman_active": true, "kinetic_energy": "Ti 67%, O 30%"}, {"frequency_cm-1": 207, "symmetry": "B2 (∥ b)", "relative_intensity": 57, "raman_active": true, "kinetic_energy": "Cu 34%, O 33%, Ti 18%"}, {"frequency_cm-1": 215, "symmetry": "B3 (∥ a)", "relative_intensity": 0, "raman_active": true, "kinetic_energy": "O 73%, Ti 17%"}, {"frequency_cm-1": 221, "symmetry": "A", "relative_intensity": null, "raman_active": true, "kinetic_energy": "O 72%, Ti 16%"}, {"frequency_cm-1": 229, "symmetry": "B1 (∥ c)", "relative_intensity": 2, "raman_active": true, "kinetic_energy": "Ti 72%"}, {"frequency_cm-1": 232, "symmetry": "A", "relative_intensity": null, "raman_active": true, "kinetic_energy": "Zr 59%, Cu 18%"}, {"frequency_cm-1": 245, "symmetry": "B1 (∥ c)", "relative_intensity": 3, "raman_active": true, "kinetic_energy": "O 60%, Ti 31%"}, {"frequency_cm-1": 246, "symmetry": "B2 (∥ b)", "relative_intensity": 6, "raman_active": true, "kinetic_energy": "O 69%, Ti 19%"}, {"frequency_cm-1": 249, "symmetry": "B3 (∥ a)", "relative_intensity": 17, "raman_active": true, "kinetic_energy": "O 48%, Ti 22%, Cu 19%"}, {"frequency_cm-1": 253, "symmetry": "A", "relative_intensity": null, "raman_active": true, "kinetic_energy": "O 82%"}, {"frequency_cm-1": 254, "symmetry": "A", "relative_intensity": null, "raman_active": true, "kinetic_energy": "O 69%, Zr 16%"}, {"frequency_cm-1": 263, "symmetry": "B2 (∥ b)", "relative_intensity": 2, "raman_active": true, "kinetic_energy": "O 72%, Ti 21%"}, {"frequency_cm-1": 269, "symmetry": "B3 (∥ a)", "relative_intensity": 7, "raman_active": true, "kinetic_energy": "O 70%, Ti 18%"}, {"frequency_cm-1": 280, "symmetry": "B1 (∥ c)", "relative_intensity": 2, "raman_active": true, "kinetic_energy": "Cu 52%, O 25%, Zr 22%"}, {"frequency_cm-1": 304, "symmetry": "B3 (∥ a)", "relative_intensity": 4, "raman_active": true, "kinetic_energy": "O 69%"}, {"frequency_cm-1": 306, "symmetry": "B1 (∥ c)", "relative_intensity": 2, "raman_active": true, "kinetic_energy": "O 86%"}, {"frequency_cm-1": 309, "symmetry": "A", "relative_intensity": null, "raman_active": true, "kinetic_energy": "O 93%"}, {"frequency_cm-1": 318, "symmetry": "A", "relative_intensity": null, "raman_active": true, "kinetic_energy": "O 55%, Ti 36%"}, {"frequency_cm-1": 327, "symmetry": "B3 (∥ a)", "relative_intensity": 8, "raman_active": true, "kinetic_energy": "O 47%, Zr 20%, Ti 18%"}, {"frequency_cm-1": 327, "symmetry": "B1 (∥ c)", "relative_intensity": 0, "raman_active": true, "kinetic_energy": "O 58%, Cu 35%"}, {"frequency_cm-1": 334, "symmetry": "B2 (∥ b)", "relative_intensity": 0, "raman_active": true, "kinetic_energy": "O 81%"}, {"frequency_cm-1": 344, "symmetry": "B3 (∥ a)", "relative_intensity": 71, "raman_active": true, "kinetic_energy": "O 57%, Cu 27%"}, {"frequency_cm-1": 358, "symmetry": "A", "relative_intensity": null, "raman_active": true, "kinetic_energy": "O 80%"}, {"frequency_cm-1": 359, "symmetry": "B1 (∥ c)", "relative_intensity": 23, "raman_active": true, "kinetic_energy": "O 78%"}, {"frequency_cm-1": 367, "symmetry": "B2 (∥ b)", "relative_intensity": 0, "raman_active": true, "kinetic_energy": "O 71%"}, {"frequency_cm-1": 373, "symmetry": "B3 (∥ a)", "relative_intensity": 4, "raman_active": true, "kinetic_energy": "O 60%, Ti 20%, Cu 15%"}, {"frequency_cm-1": 373, "symmetry": "A", "relative_intensity": null, "raman_active": true, "kinetic_energy": "O 49%, Ti 23%, Zr 18%"}, {"frequency_cm-1": 378, "symmetry": "B2 (∥ b)", "relative_intensity": 0, "raman_active": true, "kinetic_energy": "O 97%"}, {"frequency_cm-1": 386, "symmetry": "B3 (∥ a)", "relative_intensity": 20, "raman_active": true, "kinetic_energy": "O 87%"}, {"frequency_cm-1": 390, "symmetry": "B1 (∥ c)", "relative_intensity": 10, "raman_active": true, "kinetic_energy": "O 84%"}, {"frequency_cm-1": 390, "symmetry": "B2 (∥ b)", "relative_intensity": 14, "raman_active": true, "kinetic_energy": "O 82%"}, {"frequency_cm-1": 393, "symmetry": "B3 (∥ a)", "relative_intensity": 3, "raman_active": true, "kinetic_energy": "O 84%"}, {"frequency_cm-1": 397, "symmetry": "A", "relative_intensity": null, "raman_active": true, "kinetic_energy": "O 86%"}, {"frequency_cm-1": 400, "symmetry": "B1 (∥ c)", "relative_intensity": 31, "raman_active": true, "kinetic_energy": "O 82%"}, {"frequency_cm-1": 407, "symmetry": "A", "relative_intensity": null, "raman_active": true, "kinetic_energy": "O 89%"}, {"frequency_cm-1": 418, "symmetry": "B2 (∥ b)", "relative_intensity": 56, "raman_active": true, "kinetic_energy": "O 89%"}, {"frequency_cm-1": 419, "symmetry": "B1 (∥ c)", "relative_intensity": 58, "raman_active": true, "kinetic_energy": "O 72%, Ti 15%"}, {"frequency_cm-1": 422, "symmetry": "B3 (∥ a)", "relative_intensity": 16, "raman_active": true, "kinetic_energy": "O 89%"}, {"frequency_cm-1": 458, "symmetry": "B3 (∥ a)", "relative_intensity": 0, "raman_active": true, "kinetic_energy": "O 96%"}, {"frequency_cm-1": 461, "symmetry": "A", "relative_intensity": null, "raman_active": true, "kinetic_energy": "O 98%"}, {"frequency_cm-1": 480, "symmetry": "B1 (∥ c)", "relative_intensity": 2, "raman_active": true, "kinetic_energy": "O 96%", "motion": "stretches Cu–O"}, {"frequency_cm-1": 487, "symmetry": "B2 (∥ b)", "relative_intensity": 0, "raman_active": true, "kinetic_energy": "O 81%"}, {"frequency_cm-1": 487, "symmetry": "A", "relative_intensity": null, "raman_active": true, "kinetic_energy": "O 95%"}, {"frequency_cm-1": 488, "symmetry": "B3 (∥ a)", "relative_intensity": 1, "raman_active": true, "kinetic_energy": "O 91%", "motion": "stretches Cu–O"}, {"frequency_cm-1": 489, "symmetry": "B1 (∥ c)", "relative_intensity": 3, "raman_active": true, "kinetic_energy": "O 76%, Ti 20%"}, {"frequency_cm-1": 499, "symmetry": "B3 (∥ a)", "relative_intensity": 0, "raman_active": true, "kinetic_energy": "O 90%"}, {"frequency_cm-1": 506, "symmetry": "B1 (∥ c)", "relative_intensity": 15, "raman_active": true, "kinetic_energy": "O 89%"}, {"frequency_cm-1": 517, "symmetry": "A", "relative_intensity": null, "raman_active": true, "kinetic_energy": "O 84%"}, {"frequency_cm-1": 523, "symmetry": "B2 (∥ b)", "relative_intensity": 0, "raman_active": true, "kinetic_energy": "O 99%"}, {"frequency_cm-1": 525, "symmetry": "B1 (∥ c)", "relative_intensity": 1, "raman_active": true, "kinetic_energy": "O 99%"}, {"frequency_cm-1": 543, "symmetry": "B2 (∥ b)", "relative_intensity": 89, "raman_active": true, "kinetic_energy": "O 81%", "motion": "stretches Cu–O"}, {"frequency_cm-1": 548, "symmetry": "B3 (∥ a)", "relative_intensity": 7, "raman_active": true, "kinetic_energy": "O 98%"}, {"frequency_cm-1": 556, "symmetry": "A", "relative_intensity": null, "raman_active": true, "kinetic_energy": "O 89%", "motion": "stretches Cu–O"}, {"frequency_cm-1": 575, "symmetry": "A", "relative_intensity": null, "raman_active": true, "kinetic_energy": "O 87%", "motion": "stretches Ti–O"}, {"frequency_cm-1": 575, "symmetry": "B3 (∥ a)", "relative_intensity": 100, "raman_active": true, "kinetic_energy": "O 87%", "motion": "stretches Ti–O"}, {"frequency_cm-1": 589, "symmetry": "A", "relative_intensity": null, "raman_active": true, "kinetic_energy": "O 91%"}, {"frequency_cm-1": 593, "symmetry": "B3 (∥ a)", "relative_intensity": 1, "raman_active": true, "kinetic_energy": "O 85%"}, {"frequency_cm-1": 598, "symmetry": "B2 (∥ b)", "relative_intensity": 0, "raman_active": true, "kinetic_energy": "O 90%"}, {"frequency_cm-1": 630, "symmetry": "B1 (∥ c)", "relative_intensity": 3, "raman_active": true, "kinetic_energy": "O 93%"}, {"frequency_cm-1": 631, "symmetry": "B2 (∥ b)", "relative_intensity": 20, "raman_active": true, "kinetic_energy": "O 81%", "motion": "stretches Ti–O and Cu–O"}, {"frequency_cm-1": 631, "symmetry": "A", "relative_intensity": null, "raman_active": true, "kinetic_energy": "O 87%", "motion": "stretches Cu–O and Ti–O"}, {"frequency_cm-1": 640, "symmetry": "B2 (∥ b)", "relative_intensity": 2, "raman_active": true, "kinetic_energy": "O 96%"}, {"frequency_cm-1": 672, "symmetry": "B1 (∥ c)", "relative_intensity": 3, "raman_active": true, "kinetic_energy": "O 92%", "motion": "stretches Ti–O and Cu–O"}, {"frequency_cm-1": 676, "symmetry": "B3 (∥ a)", "relative_intensity": 0, "raman_active": true, "kinetic_energy": "O 87%", "motion": "stretches Ti–O and Cu–O"}, {"frequency_cm-1": 703, "symmetry": "B1 (∥ c)", "relative_intensity": 0, "raman_active": true, "kinetic_energy": "O 95%", "motion": "stretches Ti–O"}, {"frequency_cm-1": 703, "symmetry": "B2 (∥ b)", "relative_intensity": 0, "raman_active": true, "kinetic_energy": "O 95%", "motion": "stretches Ti–O"}, {"frequency_cm-1": 708, "symmetry": "B1 (∥ c)", "relative_intensity": 13, "raman_active": true, "kinetic_energy": "O 91%", "motion": "stretches Ti–O"}, {"frequency_cm-1": 751, "symmetry": "B2 (∥ b)", "relative_intensity": 1, "raman_active": true, "kinetic_energy": "O 83%", "motion": "stretches Ti–O"}, {"frequency_cm-1": 752, "symmetry": "A", "relative_intensity": null, "raman_active": true, "kinetic_energy": "O 86%", "motion": "stretches Ti–O"}, {"frequency_cm-1": 754, "symmetry": "B3 (∥ a)", "relative_intensity": 0, "raman_active": true, "kinetic_energy": "O 86%", "motion": "stretches Ti–O"}]}, "ground_state": {"method": "r²SCAN", "program": "dft", "energy_above_hull_meV_per_atom": 28, "magnetic_order": "antiferromagnetic"}, "notes_on_the_results": {"notes": ["The second strongest line, at 543 cm⁻¹, is 89% as strong as the strongest, so a small error could make them change places.", "The Born charges, as means over directions and each element's atoms, are 1.94 for Cu, 5.34 for Zr, 5.61 for Ti and −2.58 for O. A line's dipole needn't follow from the mean Born charges, since their principal values run from 1.18 to 2.73 for Cu and from −5.22 to −1.31 for O.", "The remaining notes are on the crystal's structure and ground state.", "Without a U, the gap in r²SCAN of a compound with moments on an open d shell can be several times too narrow."]}, "run_times": {"this_property": ["r²SCAN finite-difference Γ-point phonons with their ground state (32 atoms, 40 k-points, spin-polarised): 25 min on 16 vCPUs (AMD EPYC).", "r²SCAN single point with Berry-phase polarisation, 49 runs (32 atoms, 80 k-points, spin-polarised): 44 to 74 s each on 16 vCPUs (AMD EPYC), summing to 48 min.", "HSE06 single point (32 atoms, 12 k-points, spin-polarised): 95 s on 16 vCPUs (AMD EPYC).", "HSE06 DFPT permittivity and Born charges with their ground state (32 atoms, 12 k-points, further k-points of its own for the field's response, spin-polarised): 9.6 min on 32 vCPUs (AMD EPYC).", "Together these used 25 vCPU-hours."]}}